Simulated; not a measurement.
{"formula": "Sc4CoPt2Zn", "space_group": "R-3m", "property": "relaxed structure and formation energy", "method": {"name": "r²SCAN", "program": "dft", "known_error": "On magnetic metals in our tests, it missed measured formation enthalpies by 0.08 eV per atom and volumes by 2% on average. Its competing phases and elements may have used any of our builds. Put on one zero, their energies agreed within 0.13 meV per atom in nine of ten, but about one magnetic run in fifty ended in another state."}, "notes": ["A learned potential took the relaxation's first steps, and DFT finished it. No distortion of lower symmetry was looked for, except any that an order of spins or orbitals brings, so the crystal may be unstable against one.", "The values with spin–orbit coupling rest on a further run, with no atom moved and the spins started along c. All the others leave it out.", "The hull is built from a list of measured and predicted phases of these elements, in the same method. Most of those were relaxed by a learned potential and then loosely by DFT, which in a few left the potential's cell as it was.", "In our tests the cohesive energies of 22 transition metals missed by 0.4 eV per atom on average, and a compound carries its elements' errors in proportion.", "The states at the Fermi level are averaged over about 0.1 eV.", "A label such as Sc1 counts that element's sites, in the structure's order.", "Our list of phases has no other structure of this formula, so none was compared.", "r²SCAN puts the magnetic metals Cr, Fe and Co too low in energy beside many of their compounds, so one that has been made can seem unstable, most of all where that element is among its competing phases. In our tests, the formation energies of CoSb, Co₂P, Zr₂Co, HfCo₂, FeGe, FeSi and Cr₃Si lay about 0.1 to 0.2 eV per atom above measured ones, but those of Pt's alloys with Cr or Fe (CrPt₃, FePt, FePt₃ and Fe₃Pt) lay about as far below.", "r²SCAN can give a metal moments that are too large, or that the real one lacks, and can choose the wrong order."], "values": {"formation_energy_eV_per_atom": -0.868, "energy_above_hull_meV_per_atom": 5, "cohesive_energy_eV_per_atom": 5.08, "band_gap_eV": 0.0, "states_at_fermi_level_per_eV_per_atom": 0.41, "unenhanced_sommerfeld_coefficient_mJ_per_K2_per_mol_of_atoms": 0.96, "density_g_per_cm3": 8.29, "volume_Å3_per_atom": 17.38, "magnetic_order": "antiferromagnetic", "kind_of_order_is_decided_in_this_method": true, "net_moment_μB_per_formula_unit": 0.0, "formation_energy_with_spin_orbit_eV_per_atom": -0.865, "band_gap_with_spin_orbit_eV": 0.0, "states_at_fermi_level_with_spin_orbit_per_eV_per_atom": 0.39, "dimensions_of_bonding": 3, "is_polar": false, "nearest_neighbours_Å": {"Sc–Co": 2.76, "Sc–Pt": 2.78, "Sc–Zn": 2.85}, "neighbours": {"Sc1": "1 Co at 2.76 Å, 4 Pt (3 at 2.80 and 1 at 2.89 Å), 3 Zn at 2.85 Å and 6 Sc (3 at 3.26 and 3 at 3.34 Å)", "Sc2": "4 Pt (1 at 2.78 and 3 at 2.85 Å), 3 Co at 2.81 Å, 1 Zn at 2.89 Å and 6 Sc (3 at 3.20 and 3 at 3.26 Å)", "Co": "8 Sc (2 at 2.76 and 6 at 2.81 Å) and 6 Pt at 3.27 Å", "Pt": "8 Sc at 2.78 to 2.89 Å, 3 Zn at 3.26 Å and 3 Co at 3.27 Å", "Zn": "8 Sc (6 at 2.85 and 2 at 2.89 Å) and 6 Pt at 3.26 Å"}, "lowest_mixture_of_other_formulas": [{"formula": "Sc2CoPt", "space_group": "Fm-3m", "share_of_atoms": 0.5, "formation_energy_eV_per_atom": -0.857, "structure_is_from": "the Materials Project"}, {"formula": "Sc3PtZn2", "space_group": "P-3m1", "share_of_atoms": 0.25, "formation_energy_eV_per_atom": -0.74, "structure_is_from": "Alexandria"}, {"formula": "Sc3Pt2Zn", "space_group": "P-3m1", "share_of_atoms": 0.25, "formation_energy_eV_per_atom": -1.042, "structure_is_by_analogy": true}], "energy_above_that_mixture_meV_per_atom": 5}, "structure": {"cell": {"a": 4.611, "c": 22.648}, "sites": [["Sc", "6c", 0, 0, 0.122], ["Sc", "6c", 0, 0, 0.3725], ["Co", "3a", 0, 0, 0], ["Pt", "6c", 0, 0, 0.2497], ["Zn", "3b", 0, 0, 0.5]], "relaxed_in": "r²SCAN", "before_relaxation": {"source": "a calculated one from the Alexandria database", "space_group": "R-3m", "cell": {"a": 4.615, "c": 22.743}, "sites": [["Sc", "6c", 0, 0, 0.1206], ["Sc", "6c", 0, 0, 0.3716], ["Co", "3a", 0, 0, 0], ["Pt", "6c", 0, 0, 0.2501], ["Zn", "3b", 0, 0, 0.5]]}}, "notes_on_the_results": {"notes": ["The formation energy is relative to hcp Sc (ferromagnetic in r²SCAN, unlike the real metal; the moments lower that metal by about 40 meV per Sc atom), ferromagnetic fcc Co (lower in r²SCAN than its usual form), fcc Pt and hcp Zn."]}, "run_times": {"relaxation_and_ground_state": ["The learned potential PET-OMat, first guess at the structure, which DFT may not use (8 atoms): 9 s on 4 vCPUs (AMD EPYC).", "r²SCAN single point (8 atoms, 64 k-points, spin-polarised): 10 s on 4 vCPUs (AMD EPYC).", "r²SCAN relaxation (8 atoms, 256 k-points, spin-polarised, 5 steps): 10 s on 16 vCPUs (AMD EPYC).", "r²SCAN single point, 3 runs (8 atoms, light settings): from 9 s (392 k-points) to 16 s (432 k-points, spin-polarised) on 4 vCPUs (AMD EPYC), summing to 41 s.", "r²SCAN single point, 6 runs (spin-polarised): from 10 s (16 atoms, 196 k-points, light settings) to 68 s (32 atoms, 108 k-points, light settings) on 16 vCPUs (AMD EPYC), summing to 2.9 min.", "r²SCAN single point with band energies (16 atoms, 432 k-points, bands at 236 k-points, spin-polarised): 92 s on 16 vCPUs (AMD EPYC).", "r²SCAN single point with density of states (16 atoms, 80 k-points, 640-point k-mesh for the density of states, spin-polarised): 37 s on 16 vCPUs (AMD EPYC).", "r²SCAN+SOC single point with density of states (16 atoms, 80 k-points, 640-point k-mesh for the density of states): 2.3 min on 16 vCPUs (AMD EPYC).", "Together these used 2.1 vCPU-hours."]}}